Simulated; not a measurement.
{"material": "amorphous Ge₂₃Sb₂₀S₃₈Te₁₉", "nominal_atomic_percent": {"Ge": 23.0, "S": 38.0, "Sb": 20.0, "Te": 19.0}, "how_its_cells_were_made": "A learned potential (a NEP) cooled 6 melts of about 100 atoms (starting temperature 1200 K) at 0.7 K/ps, under 0.3 GPa, and another, PET-MAD, annealed them. VASP, in r²SCAN+rVV10 without spin, then relaxed each glass's atoms and volume at 0 K. The melts were cooled under a load, which was chosen to bring six trial glasses near their measured densities. So fast a quench leaves more disorder than a real glass has, and the composition may really crystallise or unmix.", "cell": "Number 3 of 6. One cell's values scatter about the glass's.", "atoms_in_the_cell": {"Ge": 23, "S": 38, "Sb": 20, "Te": 19}, "structure": {"method": "A learned potential's quench, last relaxed in r²SCAN+rVV10 by our DFT code.", "cubic_cell_side_angstrom": 14.27, "positions_angstrom": {"Ge": [[0.01, 3.72, 5.81], [12.59, 13.41, 1.24], [2.08, 5.72, 7.59], [9.81, 4.33, 9.3], [11.14, 6.64, 14.08], [2.14, 8.03, 13.09], [6.97, 2.19, 13.98], [11.71, 9.99, 6.25], [11.85, 5.73, 7.53], [14.16, 12.26, 12.29], [5.26, 14.03, 12.64], [1.12, 5.63, 11.35], [3.03, 12.61, 5.99], [14.03, 7.56, 5.31], [3.88, 11.17, 14.21], [8.47, 4.3, 13.3], [2.7, 8.48, 3.82], [13.19, 5.37, 4.4], [3.04, 10.75, 2.7], [12.22, 4.96, 12.57], [2.45, 11.85, 12.1], [5.98, 8.7, 3.96], [3.9, 12.51, 9.18]], "S": [[1.99, 12.32, 4.08], [6.6, 8.86, 10.68], [11.15, 5.54, 5.3], [11.86, 12.19, 2.95], [13.24, 9.46, 4.45], [6.51, 8.69, 6.19], [4.05, 8.82, 13.88], [9.49, 9.64, 8.38], [13.35, 7.54, 7.43], [11.73, 1.2, 1.68], [3.4, 13.91, 11.38], [6.53, 1.3, 11.8], [2.21, 4.07, 5.87], [4.5, 7.13, 3.63], [4.45, 0.24, 0.43], [9.48, 13.88, 10.8], [13.19, 5.93, 10.8], [4.91, 13.79, 5.78], [2.86, 3.15, 1.95], [1.27, 7.47, 2.37], [7.92, 8.05, 3.12], [4.51, 3.7, 13.19], [4.4, 6.09, 7.85], [6.92, 5.73, 12.4], [12.75, 12.04, 6.69], [0.41, 9.45, 13.39], [10.29, 4.0, 11.76], [9.47, 5.46, 0.72], [7.91, 3.06, 9.72], [2.24, 7.5, 10.89], [5.39, 10.76, 3.31], [13.35, 3.95, 7.79], [3.05, 10.67, 10.25], [1.92, 7.86, 5.87], [3.93, 10.75, 6.9], [8.84, 0.66, 0.2], [12.95, 4.69, 2.3], [8.59, 6.3, 9.32]], "Sb": [[8.86, 8.45, 5.42], [7.61, 13.18, 1.4], [0.37, 10.96, 7.94], [11.31, 12.97, 9.22], [5.45, 1.84, 3.52], [8.33, 10.6, 10.4], [5.32, 3.79, 5.68], [0.08, 9.52, 1.63], [9.67, 2.75, 3.93], [11.29, 0.62, 5.17], [10.9, 0.45, 12.55], [4.23, 5.01, 0.98], [9.84, 11.18, 1.9], [4.73, 4.47, 9.62], [13.91, 2.38, 1.92], [6.18, 11.61, 6.24], [10.57, 7.66, 9.43], [7.9, 1.55, 7.83], [2.84, 2.04, 13.98], [7.29, 8.08, 12.9]], "Te": [[13.22, 10.48, 10.27], [11.84, 8.07, 1.87], [7.93, 0.51, 4.14], [9.47, 11.18, 4.98], [10.92, 1.36, 7.85], [13.7, 2.94, 13.21], [1.18, 5.73, 13.94], [6.6, 4.23, 2.5], [10.16, 8.51, 12.43], [2.01, 3.63, 9.96], [6.48, 11.78, 13.14], [0.79, 13.52, 0.72], [11.3, 12.06, 13.6], [1.47, 13.61, 7.92], [4.76, 2.12, 7.93], [14.05, 1.29, 4.87], [6.96, 12.55, 8.91], [8.23, 3.89, 6.14], [13.33, 0.18, 10.63]]}}, "density": {"method": "The volume that VASP's r²SCAN+rVV10 gave after the learned potential's quench.", "known_error": "It was about 4% under the measured density in 32 chalcogenide glasses and films.", "g_per_cm3": 4.43}, "thermal_conductivity": {"method": "Calculated by the harmonic theory of Allen and Feldman, in r²SCAN+rVV10 without spin, by our plane-wave PAW DFT code. That relaxed the cell's atoms again at its volume, to 0.003 eV/Å, and found its force constants by perturbation theory, at 300 eV and Γ. They were interpolated to 4×4×4 wavevectors, with the long-ranged forces of the Born charges. A mode's diffusivity sums its couplings to the others by the heat flux, and we gave that sum's delta function a Gaussian's standard deviation of 0.43 meV, which is four spacings of the lower half of the modes. The modes have Bose–Einstein statistics, and the structure is frozen at every temperature. Anharmonicity, the long free paths of sound waves, any electrons' heat and a film's interfaces are left out.", "known_error": "It usually reads low, and it failed its check on changes. For about 35 chalcogenide glasses and films at room temperature, it gave a median of about 0.75 of the measured value, and 0.6 to 1.15 for eight in ten. Most bulk selenides read about 0.7, as did Ge₂Sb₂Te₅, the best-measured film, while one laboratory's films and two Te-rich glasses mostly read high. It followed the changes among bulk Ge–Ga–Se glasses, but among like tellurides it did worse than assuming none. Other temperatures are unchecked, and many such glasses soften or crystallise below 600 K.", "at_300_k_w_per_m_k": 0.177, "along_x_y_and_z_at_300_k_w_per_m_k": [0.197, 0.152, 0.181], "by_temperature_w_per_m_k": {"100 K": 0.154, "150 K": 0.166, "200 K": 0.172, "250 K": 0.175, "300 K": 0.177, "400 K": 0.178, "500 K": 0.179, "600 K": 0.18}}, "dielectric_response": {"method": "Perturbation theory in r²SCAN+rVV10 by our DFT code, on one shifted k-point, with the ions' part from the harmonic modes at Γ. One soft mode can dominate that part in a cell.", "known_error": "These weren't checked against measurements, and defect levels in a quenched cell's gap can inflate them. In 99 chalcogenide cells the electronic constant was a median 6% above that of a method in VASP, and the static one 9%. In this cell, the program warned that the k-points may be too few for this response.", "electronic_dielectric_constant": 11.0, "static_dielectric_constant": 23.8, "mean_born_charges_e": {"Ge": 2.38, "S": -2.14, "Sb": 2.95, "Te": -1.7}}, "run_times": ["r²SCAN+rVV10 relaxation, perturbation theory with a field and Allen–Feldman sums in our DFT code (100 atoms): 915 s on 16 vCPUs (AMD EPYC)."]}